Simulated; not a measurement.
{"formula": "Pd6Cu5Sn", "space_group": "Cmmm", "property": "electric field gradients and quadrupole couplings", "method": {"name": "r²SCAN", "program": "our DFT code", "known_error": "In our tests on 74 crystals, 83 quadrupole couplings of various elements lay typically 10% from the measured ones, and within 25% four times in five, though small ones can be far off."}, "notes": ["The gradients are for atoms at rest. Vzz is the tensor's principal value of largest size. A coupling is the size of eQVzz/h, for the isotope's tabulated quadrupole moment Q (Stone, IAEA, INDC(NDS)-0833, 2021). A site's number counts its element's sites in the structure's order.", "Spin–orbit coupling is left out, which can move the gradients at and beside Sn. In our tests it moved some heavy elements' by next to nothing, and Bi's in Bi₂Se₃ by over half."], "caution": "Some of these results are doubtful; see the notes after them.", "values": {"sites": {"Pd1": {"Vzz_1e21_V_per_m2": -3.38, "asymmetry": 0.59, "isotope": "105Pd", "quadrupole_coupling_size_MHz": 54.0, "highest_NQR_line_MHz": 15.3}, "Pd2": {"Vzz_1e21_V_per_m2": 2.87, "asymmetry": 0.17, "isotope": "105Pd", "quadrupole_coupling_size_MHz": 45.8, "highest_NQR_line_MHz": 13.7}, "Cu1": {"Vzz_1e21_V_per_m2": 1.6, "asymmetry": 0.47, "Vzz_axis": "along c", "isotope": "63Cu", "quadrupole_coupling_size_MHz": 8.53, "highest_NQR_line_MHz": 4.42}, "Cu2": {"Vzz_1e21_V_per_m2": -0.23, "asymmetry": 0.56, "Vzz_axis": "along a", "isotope": "63Cu", "quadrupole_coupling_size_MHz": 1.23, "highest_NQR_line_MHz": 0.647}, "Cu3": {"Vzz_1e21_V_per_m2": -0.83, "asymmetry": 0.29, "Vzz_axis": "along c", "isotope": "63Cu", "quadrupole_coupling_size_MHz": 4.42, "highest_NQR_line_MHz": 2.24}, "Sn": {"Vzz_1e21_V_per_m2": null}}}, "structure": {"cell": {"a": 4.289, "b": 12.827, "c": 6.055}, "sites": [["Pd", "4k", 0, 0, 0.2424], ["Pd", "8n", 0, 0.3311, 0.2445], ["Cu", "2b", 0.5, 0, 0], ["Cu", "4i", 0, 0.1663, 0], ["Cu", "4j", 0, 0.1705, 0.5], ["Sn", "2c", 0.5, 0, 0.5]], "relaxed_in": "r²SCAN", "starting_structure": "a calculated one from the Open Quantum Materials Database"}, "ground_state": {"method": "r²SCAN", "program": "our DFT code", "energy_above_hull_meV_per_atom": 0, "magnetic_order": "none"}, "notes_on_the_results": {"notes": ["In 10²¹ V/m², Vzz comes out as −0.35 (asymmetry 0.38) at Sn. That isn't given as a value, since it changes much with the k-points.", "At Cu2, a coarser mesh of k-points changes the gradient by 7%.", "At Cu3, a coarser mesh of k-points changes the gradient by 6%.", "By Löwdin's projections, Cu1's d orbitals hold 9.79 electrons, and dxy + dx²−y² − (dxz + dyz)/2 − dz² is +0.02, with z along the axis of Vzz; Cu2's d orbitals hold 9.79 electrons, and dxy + dx²−y² − (dxz + dyz)/2 − dz² is 0.00, with z along the axis of Vzz; Cu3's d orbitals hold 9.79 electrons, and dxy + dx²−y² − (dxz + dyz)/2 − dz² is −0.01, with z along the axis of Vzz. These counts move charge from anions to cations, so they compare only between sites with like neighbours, and to about 0.03 electron. A positive imbalance makes Vzz more positive, but uneven p orbitals, which aren't counted, often outweigh it.", "The gradient at Pd1 and Pd2 is what is left of large parts that cancel. In our repeats of gradients over 0.3 × 10²¹ V/m² that passed our other checks, our DFT code's and VASP's sizes differed by over a quarter at 3 of 36 sites of Pd and 12 of 55 of Pt.", "At Pd1 and Pd2, a coarser mesh of k-points may change the gradient by up to a quarter, or by 0.04 × 10²¹ V/m² where it is small."]}, "run_times": {"this_property": ["Our DFT code, r²SCAN single point with electric field gradients (12 atoms, 1,050 k-points): 30 s on 16 vCPUs (AMD EPYC).", "Our DFT code, r²SCAN single point with electric field gradients (12 atoms, 540 k-points): 50 s on 4 vCPUs (AMD EPYC).", "Our DFT code, r²SCAN single point (12 atoms, 540 k-points): 70 s on 4 vCPUs (AMD EPYC).", "Together these used 16 vCPU-minutes."]}}